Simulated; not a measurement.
{"formula": "GaN", "space_group": "F-43m", "property": "point defect", "of": {"defect": "Fe on Ga's site"}, "method": {"name": "r²SCAN supercell at one k-point, searched from several starting structures in PBEsol, corrected for its size, and set against HSE06's band edges", "program": "VASP 6.6.1, with our DFT code for the band edges and the permittivity, and pydefect 0.10.1 for the correction", "known_error": "Twenty-nine levels of Ti to Cu, nearly all in tetrahedral semiconductors, were 0.2 eV from measured ones on average, but both in gaps of over 3.5 eV were 0.8 too high; formation energies were 0.5 eV off for Schottky and Frenkel pairs, nearly all in halides, and a like calculation of neutral oxygen vacancies was 0.8 eV off."}, "notes": ["N₂ is taken as no richer than at 1000 K and 1 bar, and all else is at 0 K.", "The remaining notes are on the crystal's structure and ground state.", "The gap in r²SCAN is typically 20 to 30% too narrow, by our tests."], "caution": "Some of these results are doubtful; see the notes after them.", "structure": {"cell": {"a": 4.498}, "sites": [["Ga", "4a", 0, 0, 0], ["N", "4c", 0.25, 0.25, 0.25]], "relaxed_in": "r²SCAN", "starting_structure": "a calculated one from the Open Quantum Materials Database"}, "values": {"host_band_gap_eV": 3.0, "stable_charges": [2, 1, 0], "transition_levels": [{"charges": "+2/+1", "above_valence_band_eV": 0.06, "below_conduction_band_eV": 2.95}, {"charges": "+1/0", "above_valence_band_eV": 0.66, "below_conduction_band_eV": 2.34}], "formation_energy_with_fermi_level_at_valence_band_top_eV": {"+3": 1.14, "+2": 0.72, "+1": 0.78, "0": 1.45, "-1": 4.5}, "formation_energy_with_fermi_level_in_mid_gap_eV": 1.45, "growth_for_these_energies": {"favours_the_defect": "most", "chemical_potentials_from_elements_at_0_K_eV": {"Fe": -0.08, "Ga": -0.26}, "in_equilibrium_with": ["N₂ gas at 1000 K and 1 bar", "solid Fe₃Ga from the Materials Project"]}, "unpaired_electrons": {"+2": 3, "+1": 4, "0": 5}, "capture_of_a_carrier": {"charge_before": 1, "captures": "electron", "zero_phonon_line_eV": 2.34, "relaxation_energy_eV": 0.37, "mean_phonon_energy_meV": 73, "huang_rhys_factor": 5.1, "classical_barrier_to_nonradiative_capture_eV": 2.59, "emission_peak_if_radiative_eV": 1.97, "emission_width_at_300_K_eV": 0.41}}, "ground_state": {"method": "r²SCAN", "program": "our DFT code", "energy_above_hull_meV_per_atom": 7, "magnetic_order": "none"}, "repeats": [{"of": "the study of a defect", "report": ["With r²SCAN, our DFT code recomputed the charge states that are stable or nearly so, on VASP's structures, with its own PAW files and elemental energies. The conditions of growth, the permittivity and HSE06's shift of the band edges weren't recomputed. Our DFT code's orbitals weren't examined, so VASP's runs decide which states count, and which of them move with a band edge. VASP's values are in brackets. Counting from the valence-band top, it has (+2/+1) at 0.09 eV (0.06 eV); (+1/0) at 0.67 eV (0.66 eV). The defect's formation energy in mid-gap is 1.43 eV (1.44 eV), and its emission peaks at 1.95 eV (1.97 eV). The band is 0.42 eV wide (0.41 eV) at 300 K, but that keeps the phonons' energy from VASP's forces. The light is that of the transition that was picked from VASP's levels, and its relaxation is 0.39 eV (0.37 eV).", "VASP finds no acceptor level, and the states that our DFT code repeated give none.", "The repeat doesn't remove any doubt that the notes give."], "run_times": {"this_calculation": ["Our DFT code, r²SCAN single point, 6 runs (54 atoms, 1 k-point): from 14 s to 30 s (spin-polarised, charged cell) on 4 vCPUs (AMD EPYC), summing to 2.5 min.", "pydefect, finite-size charge corrections, 4 runs: 2 to 3 s each on 4 vCPUs (Intel Xeon), summing to 10 s.", "Our DFT code, r²SCAN single point with band energies (2 atoms, 9×9×9 k-mesh, bands at 26 k-points): 4 s on 4 vCPUs (AMD EPYC).", "Together these used 11 vCPU-minutes."]}}], "notes_on_the_results": {"notes": ["Charges from +3 to −3 were calculated, in a supercell of 54 atoms whose images lie 9.5 Å apart. There, at one mean-value k-point, away from Γ, VASP relaxed 31 defect structures with PBEsol, and then, with r²SCAN, the best at each charge that the defect held. A relaxation stops, often at its first step in the second functional, once it is predicted to gain under 4 meV more in the first or 8 meV in the second, and that gain is counted. One that runs out of steps may have up to 50 meV left. The size correction (after Kumagai and Oba) uses a static permittivity of 9.9.", "Aligned by the mean electrostatic potential, HSE06's valence-band top lies 0.56 eV below r²SCAN's, and its conduction-band bottom 0.29 eV above r²SCAN's, whose gap is 2.15 eV with the supercell's settings. Unless it is said below, a deep level stays put while those edges move, so its depth changes by that edge's shift.", "No negative state was found to be stable in the gap (though the crossing (0/−1) lies only 0.06 eV inside the conduction band).", "At a charge of 0, with five unpaired electrons and 84% of the atoms' spin on one Fe, it has 4 N at 1.96 Å, where Ga had 4 N at 1.95 Å. At a charge of +1, with four unpaired electrons and 87% of the atoms' spin on one Fe, it has 4 N at 1.90 to 1.93 Å, where Ga had 4 N at 1.95 Å. At a charge of +2, with three unpaired electrons and 86% of the atoms' spin on one Fe, it has 4 N at 1.85 Å, where Ga had 4 N at 1.95 Å.", "At a charge of +1 the defect can capture an electron from the conduction-band bottom, which frees 2.34 eV. The atoms then move, by 0.9 amu^½ Å in mass-weighted distance, and give 0.37 eV to phonons, so the emission peaks at 1.97 eV. Of that relaxation, 0.15 eV is the correction for the cell's size, mostly for the ions' polarisation beyond it. The motion and its forces are only those within the cell. By the forces that set off that motion, the phonons' mean energy is 73 meV, and so the Huang–Rhys factor is 5.1. That makes the band 0.39 eV wide at half its height in the cold, and 0.41 eV at 300 K. The two states' parabolas cross 2.6 eV up, which is the classical barrier to capture without light. Any error in HSE06's gap passes into these energies. Stiff modes rule the phonons' mean energy, so the Huang–Rhys factor is a lower bound. This isn't the light of a transition within Fe's own d or f shells, which wasn't calculated. In our tests in GaN, this method's emission peaks were 0.15 to 0.9 eV too low.", "Where Fe has a partly filled d or f shell, its levels are less sure, since r²SCAN misplaces such a shell. That near the valence-band top, and at so high a charge, (+2/+1) may not lie in the gap at all, given the error of the correction for the cell's size.", "These numbers aren't settled, and are only for information. With the Fermi level at the valence-band top, the formation energy came out at 15.91 eV at a charge of −3.", "At a charge of +3, where it isn't stable, the last carriers may be the band's own, which only so small a cell holds near the defect. The level (+2/+1) lies inside r²SCAN's own valence band, and would leave the gap if it moved with that edge to HSE06's. Only the nearest neighbours are listed, so longer bonds may be left out. HSE06 often makes so wide a gap too narrow, by a few tenths of an eV or, in the widest, by over 2 eV, so levels may lie further from one edge or both than is given, and one just inside the true gap may be missed. The edges' error also passes into the formation energies of charged states, and of those with a shallow or localised carrier.", "The remaining notes are on the crystal's structure and ground state.", "The crystal lies 7 meV per atom above another structure of this formula, one from the Materials Project in space group P6_3mc."]}, "run_times": {"this_property": ["Our DFT code, r²SCAN single point (2 atoms, 7×7×7 k-mesh): 3 s on 4 vCPUs (Intel Xeon 6975P-C).", "Our DFT code, HSE06 single point (2 atoms, 7×7×7 k-mesh): 2 s on 16 vCPUs (AMD EPYC).", "Our DFT code, r²SCAN single point with band energies (2 atoms, 9×9×9 k-mesh, bands at 4 k-points): 5 s on 4 vCPUs (AMD EPYC).", "Our DFT code, r²SCAN DFPT Γ-point phonons, permittivity and Born charges with their ground state (2 atoms, 9×9×9 k-mesh, 9×9×9 k-mesh for the density and further k-points of its own for the field's response): 14 s on 4 vCPUs (Intel Xeon Platinum 8124M).", "pydefect, finite-size charge corrections, 37 runs: 2 to 3 s each on 4 vCPUs (AMD EPYC), summing to 78 s.", "Its runs, timed or not, include those on the perfect crystal, and any on an element, but not those behind its hull of competing phases."]}}